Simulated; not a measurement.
{"formula": "Ca3ZnMnO6", "space_group": "R-3c", "property": "Bader charges", "method": {"name": "r²SCAN+U (U = 1.7 eV on Mn), with Bader's analysis of the density", "program": "our DFT code", "known_error": "In our tests on over 100 crystals, our DFT code's and VASP's mean charges of an element differed by 0.01 e in the median, and by about 0.3 e at most, in perchlorates, where our DFT code's match a calculation with all the electrons."}, "notes": ["A Bader charge is not an oxidation state: in a salt it's usually smaller, and in an alloy it also counts how the atoms share the space.", "Our own script averages the atoms' charges, and gives any maximum of the density on a bond between two like atoms of a non-metal or metalloid to those atoms.", "The remaining notes are on the crystal's structure and ground state.", "In our tests on oxides, the gap in r²SCAN with a U missed measured ones by 0.5 eV on average, and was about as often too wide as too narrow.", "r²SCAN+U can choose the wrong magnetic order, or give one to a crystal that really has none."], "structure": {"cell": {"a": 9.116, "c": 10.588}, "sites": [["Ca", "18e", 0.3624, 0, 0.25], ["Zn", "6a", 0, 0, 0.25], ["Mn", "6b", 0, 0, 0], ["O", "36f", 0.0248, 0.1787, 0.3924]], "relaxed_in": "r²SCAN+U (U = 1.7 eV on Mn)", "starting_structure": "a calculated one from the Materials Project"}, "values": {"mean_charges_e": {"Ca": 1.58, "Zn": 1.28, "Mn": 1.94, "O": -1.33}, "mean_basin_volumes_Å3": {"Ca": 11.3, "Zn": 10.0, "Mn": 6.4, "O": 12.8}}, "ground_state": {"method": "r²SCAN+U", "program": "our DFT code", "energy_above_hull_meV_per_atom": 0, "magnetic_order": "antiferromagnetic"}, "run_times": {"this_property": ["Our DFT code, r²SCAN+U single point with Bader charges (22 atoms, 175 k-points, spin-polarised): 13 s on 16 vCPUs (AMD EPYC)."]}}